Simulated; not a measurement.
{"formula": "C11H13CuNO6", "space_group": "P2_1", "property": "relaxed structure and formation energy", "method": {"name": "r²SCAN+rVV10", "program": "dft", "known_error": "On molecular and organic crystals with hydrogen in our tests, none with a Hubbard U, it put 14 formation energies 0.1 eV per atom below their measured enthalpies, and made volumes 5% too small, on average. Its competing phases and elements may have used one too. Put on one zero, their energies agreed within 0.13 meV per atom in nine of ten, but about one magnetic run in fifty ended in another state."}, "notes": ["The hull is built from a list of measured and predicted phases of these elements, in the same method. Most of those were relaxed by a learned potential and then loosely by DFT, which in a few left the potential's cell as it was.", "In our tests the cohesive energies of 22 transition metals missed by 0.4 eV per atom on average, and a compound carries its elements' errors in proportion.", "The formation energy leaves out zero-point energy, which matters with so much hydrogen, and in our tests those of compounds rich in N–H bonds lay 0.06 to 0.19 eV per atom below their measured enthalpies.", "An organic compound can lie far above the hull and still keep, since its bonds change only over high barriers.", "The groups are judged by their atoms' distances, and leave out bonds to metals.", "A label such as H1 counts that element's sites, in the structure's order.", "The formation energy is relative to N₂ molecules, H₂ molecules, fcc Cu, graphite and O₂ molecules.", "Our list of phases has no other structure of this formula, so none was compared.", "r²SCAN binds monovalent Cu in oxides too weakly against divalent Cu and the metal, by about 0.1 eV for each Cu atom in our test against measurement. So it makes Cu₂O unstable against CuO and Cu, though the real one is stable.", "Without a U, the gap in r²SCAN+rVV10 of a compound with moments on an open d shell can be several times too narrow.", "r²SCAN+rVV10 can choose the wrong magnetic order, or give one to a crystal that really has none."], "caution": "Some of these results are doubtful; see the notes after them.", "values": {"formation_energy_eV_per_atom": -0.448, "energy_above_hull_meV_per_atom": 179, "cohesive_energy_eV_per_atom": 4.86, "band_gap_eV": 1.75, "gap_is_direct": false, "least_direct_gap_eV": 1.78, "density_g_per_cm3": 1.79, "volume_Å3_per_atom": 9.23, "magnetic_order": "ferromagnetic", "kind_of_order_is_decided_in_this_method": false, "net_moment_μB_per_formula_unit": 1.0, "covalent_groups_of_non_metals_per_formula_unit": {"C11H11NO5": 1, "H2O": 1}, "dimensions_of_bonding": 1, "is_polar": true, "nearest_neighbours_Å": {"H–O": 0.97, "N–H": 1.03, "H–C": 1.08, "C–O": 1.23, "C–C": 1.39, "Cu–O": 1.93}, "neighbours": {"N": "1 H at 1.03 Å, 2 C at 1.47 and 1.49 Å (C–N–C 113°) and 1 Cu at 1.98 Å", "H1, H2, H4, H5, H6, H7, H9, H10 and H11": "1 C at 1.08 to 1.10 Å", "H3": "1 O at 0.99 Å, facing 1 O at 1.76 Å (O–H···O 162°)", "H8": "1 N at 1.03 Å, facing 1 O at 1.80 Å (N–H···O 161°)", "H12": "1 O at 0.97 Å, facing 1 O at 2.00 Å (O–H···O 135°)", "H13": "1 O at 0.99 Å, facing 1 O at 1.68 Å (O–H···O 174°)", "Cu": "5 O (3 at 1.93 to 1.99 and 2 at 2.40 to 2.53 Å) and 1 N at 1.98 Å [CuO₅N octahedron, uneven bonds, angles 83 to 103°]", "C1": "1 H at 1.09 Å, 1 N at 1.47 Å and 2 C at 1.52 and 1.54 Å", "C2": "3 C (1 at 1.39, 1 at 1.40 and 1 at 1.50 Å)", "C3 and C8": "2 O at 1.23 to 1.29 Å (125° apart) and 1 C at 1.52 Å", "C4": "2 H at 1.09 Å (109° apart) and 2 C at 1.52 and 1.54 Å (C–C–C 112°)", "C5": "1 O at 1.35 Å and 2 C at 1.40 Å", "C6, C9, C10 and C11": "1 H at 1.08 to 1.09 Å and 2 C at 1.39 to 1.40 Å (C–C–C 119 to 121°)", "C7": "2 H at 1.09 and 1.10 Å (108° apart), 1 N at 1.49 Å and 1 C at 1.50 Å (N–C–C 114°)", "O1 and O4": "1 C at 1.28 to 1.29 Å and 1 Cu at 1.93 to 1.98 Å (C–O–Cu 113 to 126°)", "O2": "1 H at 0.99 Å, 1 C at 1.35 Å and 1 Cu at 2.53 Å (C–O–Cu 108°)", "O3": "1 C at 1.24 Å and 1 Cu at 2.40 Å (C–O–Cu 115°)", "O5": "1 C at 1.23 Å", "O6": "2 H at 0.97 and 0.99 Å (105° apart) and 1 Cu at 1.99 Å"}, "shortest_distances_of_other_pairs_Å": {"Cu–C": 2.76}, "lowest_mixture_of_other_formulas": [{"formula": "H2O", "space_group": "R-3", "share_of_atoms": 0.375, "formation_energy_eV_per_atom": -1.067, "structure_is_from": "the Materials Project"}, {"formula": "C", "share_of_atoms": 0.328}, {"formula": "(NH4)2CO3·H2O", "space_group": "Pnma", "share_of_atoms": 0.266, "formation_energy_eV_per_atom": -0.855, "structure_is_from": "OQMD"}, {"formula": "Cu", "share_of_atoms": 0.031}], "energy_above_that_mixture_meV_per_atom": 179}, "structure": {"cell": {"a": 5.82, "b": 8.686, "c": 11.716, "beta": 93.78}, "sites": [["N", "2a", 0.1979, 0.0026, 0.259], ["H", "2a", -0.0054, 0.3767, 0.8695], ["H", "2a", 0.0069, 0.1378, 0.7734], ["H", "2a", 0.0049, 0.421, 0.3711], ["H", "2a", 0.0771, 0.6119, 0.0172], ["H", "2a", 0.2818, 0.7041, 0.2483], ["H", "2a", 0.2727, 0.0728, 0.0933], ["H", "2a", 0.3554, 0.2014, 0.2057], ["H", "2a", 0.3574, 0.9503, 0.2665], ["H", "2a", 0.325, 0.9896, 0.7332], ["H", "2a", 0.4337, 0.7679, 0.0604], ["H", "2a", 0.4473, 0.4571, 0.0813], ["H", "2a", 0.4993, 0.2208, 0.4876], ["H", "2a", 0.4312, 0.5771, 0.5806], ["Cu", "2a", 0.118, 0.0729, 0.4122], ["C", "2a", 0.0275, 0.8836, 0.2238], ["C", "2a", -0.0003, 0.7146, 0.8536], ["C", "2a", 0.0912, 0.7128, 0.398], ["C", "2a", 0.1038, 0.7241, 0.2692], ["C", "2a", 0.0712, 0.8221, 0.7739], ["C", "2a", 0.1332, 0.6955, 0.9557], ["C", "2a", 0.2178, 0.1255, 0.1719], ["C", "2a", 0.2045, 0.4222, 0.7301], ["C", "2a", 0.2711, 0.9086, 0.7968], ["C", "2a", 0.3315, 0.7822, 0.9803], ["C", "2a", 0.398, 0.8892, 0.9005], ["O", "2a", 0.0336, 0.1028, 0.5672], ["O", "2a", 0.0627, 0.3369, 0.3244], ["O", "2a", 0.193, 0.8091, 0.4615], ["O", "2a", 0.198, 0.5151, 0.6441], ["O", "2a", 0.3806, 0.3592, 0.7715], ["O", "2a", 0.4434, 0.1202, 0.4629]], "relaxed_in": "r²SCAN+rVV10", "before_relaxation": {"source": "a measured one from the Crystallography Open Database", "space_group": "P2_1", "cell": {"a": 5.911, "b": 8.826, "c": 11.903, "beta": 93.79}, "sites": [["N", "2a", 0.179, 0, 0.258], ["H", "2a", 0.0121, 0.3778, 0.8562], ["H", "2a", 0.0131, 0.1485, 0.7642], ["H", "2a", 0.0157, 0.4051, 0.3557], ["H", "2a", 0.1014, 0.6275, 0.0082], ["H", "2a", 0.2382, 0.7059, 0.2493], ["H", "2a", 0.2426, 0.0743, 0.1035], ["H", "2a", 0.3173, 0.1896, 0.1987], ["H", "2a", 0.3241, 0.9518, 0.2702], ["H", "2a", 0.3337, 0.9665, 0.7432], ["H", "2a", 0.4177, 0.7722, 0.0469], ["H", "2a", 0.4666, 0.4431, 0.0835], ["H", "2a", 0.4689, 0.219, 0.4684], ["H", "2a", 0.4861, 0.5794, 0.5859], ["Cu", "2a", 0.1078, 0.0704, 0.4112], ["C", "2a", 0.0087, 0.8823, 0.2261], ["C", "2a", 0.0171, 0.7104, 0.8536], ["C", "2a", 0.0808, 0.7131, 0.3979], ["C", "2a", 0.0854, 0.7255, 0.2707], ["C", "2a", 0.0879, 0.8126, 0.7736], ["C", "2a", 0.1454, 0.6966, 0.9549], ["C", "2a", 0.1977, 0.1203, 0.1726], ["C", "2a", 0.2184, 0.4219, 0.7263], ["C", "2a", 0.2846, 0.8995, 0.7968], ["C", "2a", 0.3354, 0.7826, 0.978], ["C", "2a", 0.405, 0.8843, 0.9], ["O", "2a", 0.0374, 0.1032, 0.5657], ["O", "2a", 0.0408, 0.3237, 0.3257], ["O", "2a", 0.1842, 0.8079, 0.4602], ["O", "2a", 0.2062, 0.5107, 0.6396], ["O", "2a", 0.392, 0.3637, 0.7684], ["O", "2a", 0.4293, 0.1295, 0.4514]]}}, "measured": ["Measured at an unlisted temperature: a = 5.911 Å, b = 8.826 Å, c = 11.903 Å and β = 93.79° (Zhang and Sun, Acta Crystallographica E, 2008; COD 2217240). The relaxed volume is 4.6% smaller. In the measured cell, the relaxed fractional coordinates put every atom but H within 0.19 Å of its measured place, and every H within 0.33 Å. A measured place of H is often rough, above all where it was found with X-rays, which hardly see H and put it too near the atom that it is bonded to."], "notes_on_the_results": {"notes": ["DFT reaches this structure both by itself and after a learned potential has taken the relaxation's first steps. No distortion of lower symmetry was looked for, except any that an order of spins or orbitals brings, so the crystal may be unstable against one.", "Another state ties with parallel spins, which are shown by convention.", "The lowest orders that were compared lie within 1 meV per magnetic atom of each other, so in this method the crystal would order only below about 10 K, if at all, unless other pairs of spins couple more strongly.", "The strongest bonds, judged by their lengths, form chains, and the shortest contact between those is H–O at 1.68 Å. Between atoms other than H it is O–O at 2.67 Å.", "The magnetic order is undecided, since the lowest states are too close to rank with confidence.", "The gap depends on the order: in r²SCAN+rVV10 and on the same k-points, another state, with opposed spins and no net moment, has a gap that is 0.08 eV wider.", "The band gap runs from the top of the valence bands at the zone-boundary point k = (0.5, 0, −0.5) in the majority spin to the bottom of the conduction bands at Γ in the other. The least direct gap within one spin lies at the zone-boundary point k = (0, 0, 0.5). Here k is in the reciprocal axes of the conventional cell."]}, "run_times": {"relaxation_and_ground_state": ["The learned potential PET-MAD, first guess at the structure, which DFT may not use (64 atoms): 30 s on 4 vCPUs (Intel Xeon).", "r²SCAN+rVV10 single point, 16 runs: from 12 s (64 atoms, 12 k-points, light settings) to 30 s (128 atoms, 9 k-points, spin-polarised, light settings) on 16 vCPUs (AMD EPYC), summing to 6.2 min.", "r²SCAN+rVV10 relaxation, 4 runs (spin-polarised): from 65 s (64 atoms, 12 k-points, 14 steps) to 1.7 min (128 atoms, 36 k-points, 2 steps) on 16 vCPUs (AMD EPYC), summing to 5.9 min.", "r²SCAN+rVV10 single point with band energies, 2 runs (64 atoms, 72 k-points, spin-polarised): 2.2 min (bands at 64 k-points) and 2.8 min (bands at 90 k-points) on 16 vCPUs (AMD EPYC).", "Together these used 4.6 vCPU-hours."]}}